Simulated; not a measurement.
{"material": "amorphous Sb₄₀S₃₆Te₂₄", "nominal_atomic_percent": {"S": 36.0, "Sb": 40.0, "Te": 24.0}, "how_its_cells_were_made": "A learned potential (a NEP) cooled 6 melts of about 100 atoms (starting temperature 1200 K) at 0.7 to 2.1 K/ps, under 0.3 GPa, and another, PET-MAD, annealed them. VASP, in r²SCAN+rVV10 without spin, then relaxed each glass's atoms and volume at 0 K. The melts were cooled under a load, which was chosen to bring six trial glasses near their measured densities. So fast a quench leaves more disorder than a real glass has, and the composition may really crystallise or unmix.", "cell": "Number 4 of 6. One cell's values scatter about the glass's.", "atoms_in_the_cell": {"S": 36, "Sb": 40, "Te": 24}, "structure": {"method": "A learned potential's quench, last relaxed in r²SCAN+rVV10 by our DFT code.", "cubic_cell_side_angstrom": 14.593, "positions_angstrom": {"S": [[12.04, 4.09, 14.14], [10.19, 2.3, 9.07], [13.7, 2.43, 8.06], [0.04, 6.99, 0.27], [0.25, 14.01, 9.28], [0.45, 6.88, 3.7], [3.92, 2.8, 11.67], [5.76, 11.97, 12.95], [2.15, 0.74, 13.8], [2.19, 9.37, 13.85], [14.38, 5.55, 7.29], [11.82, 9.49, 12.79], [2.93, 1.52, 8.42], [12.52, 11.86, 1.5], [8.2, 0.02, 6.73], [0.67, 3.65, 1.54], [6.19, 14.38, 3.68], [3.49, 13.85, 10.63], [12.73, 1.39, 11.54], [0.82, 3.99, 12.69], [11.54, 10.02, 5.19], [4.88, 9.38, 1.39], [5.96, 11.93, 6.46], [8.91, 11.06, 7.64], [10.08, 6.45, 13.33], [3.17, 10.61, 10.66], [4.07, 6.01, 13.94], [12.1, 4.89, 10.53], [4.72, 6.38, 3.44], [11.99, 12.03, 10.23], [12.0, 5.86, 5.02], [12.02, 8.42, 1.97], [14.14, 12.38, 12.94], [11.75, 0.28, 0.14], [8.91, 11.1, 11.1], [6.55, 13.24, 9.6]], "Sb": [[12.57, 0.51, 9.21], [13.76, 7.4, 5.8], [2.95, 7.83, 1.1], [4.26, 3.74, 8.84], [2.87, 3.18, 13.91], [9.06, 12.58, 5.67], [9.04, 13.14, 9.66], [10.62, 13.63, 1.9], [11.72, 12.0, 12.75], [6.51, 7.87, 2.51], [5.66, 12.28, 2.47], [2.03, 1.19, 11.23], [14.03, 2.63, 14.17], [8.63, 7.79, 8.77], [11.44, 10.53, 7.68], [12.48, 6.04, 12.66], [11.27, 4.01, 7.63], [5.77, 14.37, 6.15], [3.34, 12.24, 12.5], [9.87, 8.73, 14.12], [3.14, 8.37, 11.76], [4.5, 10.91, 4.77], [5.21, 6.59, 5.91], [2.27, 14.5, 3.16], [1.82, 6.17, 8.47], [7.58, 6.28, 11.01], [13.95, 3.04, 3.57], [14.45, 11.71, 10.0], [13.44, 11.62, 5.07], [10.79, 2.93, 11.44], [9.85, 7.14, 5.18], [13.96, 13.65, 0.54], [13.19, 6.21, 2.12], [6.22, 0.58, 11.31], [13.89, 9.37, 0.61], [6.84, 1.37, 0.62], [1.05, 1.25, 6.86], [6.48, 10.82, 10.88], [8.36, 3.16, 4.19], [6.15, 5.29, 0.39]], "Te": [[0.05, 10.43, 7.44], [8.16, 10.88, 2.48], [0.66, 7.78, 10.47], [8.67, 12.51, 0.21], [9.0, 0.25, 12.1], [2.55, 13.06, 5.53], [5.35, 6.87, 9.38], [7.16, 8.49, 12.77], [14.06, 0.22, 3.58], [2.81, 8.06, 6.63], [11.44, 7.91, 8.82], [7.11, 9.08, 5.02], [8.58, 5.4, 7.12], [9.35, 2.0, 1.81], [7.24, 3.33, 13.2], [5.34, 3.2, 2.15], [1.16, 9.74, 2.92], [4.91, 3.74, 6.07], [6.73, 2.41, 9.18], [9.12, 5.6, 2.93], [1.82, 3.25, 4.99], [10.82, 2.38, 5.35], [2.06, 12.11, 1.55], [11.74, 13.59, 6.22]]}}, "density": {"method": "The volume that VASP's r²SCAN+rVV10 gave after the learned potential's quench.", "known_error": "It was about 4% under the measured density in 32 chalcogenide glasses and films.", "g_per_cm3": 4.86}, "thermal_conductivity": {"method": "Calculated by the harmonic theory of Allen and Feldman, in r²SCAN+rVV10 without spin, by our plane-wave PAW DFT code. That relaxed the cell's atoms again at its volume, to 0.003 eV/Å, and found its force constants by perturbation theory, at 300 eV and Γ. They were interpolated to 4×4×4 wavevectors, with the long-ranged forces of the Born charges. A mode's diffusivity sums its couplings to the others by the heat flux, and we gave that sum's delta function a Gaussian's standard deviation of 0.38 meV, which is four spacings of the lower half of the modes. The modes have Bose–Einstein statistics, and the structure is frozen at every temperature. Anharmonicity, the long free paths of sound waves, any electrons' heat and a film's interfaces are left out.", "known_error": "It usually reads low, and it failed its check on changes. For about 35 chalcogenide glasses and films at room temperature, it gave a median of about 0.75 of the measured value, and 0.6 to 1.15 for eight in ten. Most bulk selenides read about 0.7, as did Ge₂Sb₂Te₅, the best-measured film, while one laboratory's films and two Te-rich glasses mostly read high. It followed the changes among bulk Ge–Ga–Se glasses, but among like tellurides it did worse than assuming none. Other temperatures are unchecked, and many such glasses soften or crystallise below 600 K.", "cautions": ["Some of these results are doubtful; see the notes after them."], "at_300_k_w_per_m_k": 0.176, "along_x_y_and_z_at_300_k_w_per_m_k": [0.173, 0.178, 0.176], "by_temperature_w_per_m_k": {"100 K": 0.151, "150 K": 0.164, "200 K": 0.17, "250 K": 0.174, "300 K": 0.176, "400 K": 0.178, "500 K": 0.179, "600 K": 0.179}, "notes_on_the_results": {"cautions": ["In this cell, some interpolated modes away from Γ are imaginary, and are left out."]}}, "dielectric_response": {"method": "Perturbation theory in r²SCAN+rVV10 by our DFT code, on one shifted k-point, with the ions' part from the harmonic modes at Γ. One soft mode can dominate that part in a cell.", "known_error": "These weren't checked against measurements, and defect levels in a quenched cell's gap can inflate them. In 99 chalcogenide cells the electronic constant was a median 6% above that of a method in VASP, and the static one 9%. In this cell, the program warned that the k-points may be too few for this response.", "electronic_dielectric_constant": 11.6, "static_dielectric_constant": 32.6, "mean_born_charges_e": {"S": -2.53, "Sb": 3.3, "Te": -1.7}}, "notes_on_the_results": {"remarks": ["1 of the 6 melts showed Bragg peaks at first, and ended amorphous only when cooled again, faster."]}, "run_times": ["r²SCAN+rVV10 relaxation, perturbation theory with a field and Allen–Feldman sums in our DFT code (100 atoms): 1,007 s on 16 vCPUs (Intel Xeon)."]}